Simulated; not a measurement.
{"formula": "Ag2HfF7", "space_group": "C2/c", "property": "relaxed structure and formation energy", "method": {"name": "r²SCAN", "program": "dft", "known_error": "On oxides and halides in our tests, it missed measured formation enthalpies by 0.07 eV per atom and volumes by 1% on average. Its competing phases and elements may have used any of our builds. Put on one zero, their energies agreed within 0.13 meV per atom in nine of ten, but about one magnetic run in fifty ended in another state."}, "notes": ["The values with spin–orbit coupling rest on a further run, with no atom moved and the spins started along c. All the others leave it out.", "The hull is built from a list of measured and predicted phases of these elements, in the same method. Most of those were relaxed by a learned potential and then loosely by DFT, which in a few left the potential's cell as it was.", "In our tests the cohesive energies of 22 transition metals missed by 0.4 eV per atom on average, and a compound carries its elements' errors in proportion.", "A label such as F1 counts that element's sites, in the structure's order.", "The formation energy is relative to fcc Ag, hcp Hf and F₂ molecules.", "r²SCAN can choose the wrong magnetic order, or give one to a crystal that really has none."], "caution": "Some of these results are doubtful; see the notes after them.", "values": {"formation_energy_eV_per_atom": -2.671, "energy_above_hull_meV_per_atom": 18, "cohesive_energy_eV_per_atom": 4.5, "band_gap_eV": 0.34, "gap_is_direct": false, "least_direct_gap_eV": 0.49, "density_g_per_cm3": 7.35, "volume_Å3_per_atom": 11.91, "magnetic_order": "ferromagnetic", "kind_of_order_is_decided_in_this_method": false, "net_moment_μB_per_formula_unit": 1.0, "formation_energy_with_spin_orbit_eV_per_atom": -2.669, "band_gap_with_spin_orbit_eV": 0.33, "dimensions_of_bonding": 3, "is_polar": false, "nearest_neighbours_Å": {"Hf–F": 2.04, "Ag–F": 2.16}, "neighbours": {"Ag": "7 F at 2.16 to 2.81 Å [2 more F at 2.96 to 2.98 Å]", "Hf": "9 F at 2.04 to 2.38 Å", "F1": "2 Ag at 2.16 Å (142° apart) and 1 Hf at 2.38 Å", "F2": "2 Hf at 2.13 and 2.25 Å (115° apart) and 2 Ag at 2.57 and 2.81 Å", "F3": "1 Hf at 2.04 Å and 2 Ag at 2.42 and 2.62 Å", "F4": "1 Hf at 2.11 Å and 2 Ag at 2.21 and 2.38 Å"}, "shortest_distances_of_other_pairs_Å": {"Ag–Ag": 3.65, "Hf–Hf": 3.69, "Ag–Hf": 3.69}, "lowest_mixture_of_other_formulas": [{"formula": "Ag7Hf6F31", "space_group": "R-3", "share_of_atoms": 0.629, "formation_energy_eV_per_atom": -3.18, "structure_is_by_analogy": true}, {"formula": "AgF2", "space_group": "Pbca", "share_of_atoms": 0.3, "formation_energy_eV_per_atom": -1.328, "structure_is_from": "the Materials Project"}, {"formula": "HfF4", "space_group": "P4_2/m", "share_of_atoms": 0.071, "formation_energy_eV_per_atom": -4.076, "structure_is_by_analogy": true}], "energy_above_that_mixture_meV_per_atom": 18}, "structure": {"cell": {"a": 11.885, "b": 6.285, "c": 7.378, "beta": 120.18}, "sites": [["Ag", "8f", 0.1643, -0.0049, 0.2274], ["Hf", "4e", 0, 0.5054, 0.25], ["F", "4e", 0, 0.884, 0.25], ["F", "8f", 0.0753, 0.3588, 0.054], ["F", "8f", 0.1214, 0.2628, 0.4203], ["F", "8f", 0.1837, 0.3696, 0.8267]], "relaxed_in": "r²SCAN", "before_relaxation": {"source": "a calculated one from the Alexandria database", "space_group": "C2/c", "cell": {"a": 12.169, "b": 6.573, "c": 8.683, "beta": 121.94}, "sites": [["Ag", "8f", 0.177, 0.0748, 0.2702], ["Hf", "4e", 0, 0.6121, 0.25], ["F", "4e", 0, 0.9588, 0.25], ["F", "8f", 0.0811, 0.3182, 0.0132], ["F", "8f", 0.1282, 0.379, 0.3636], ["F", "8f", 0.1624, 0.2801, 0.7481]]}}, "notes_on_the_results": {"notes": ["DFT reaches this structure both by itself and after a learned potential has taken the relaxation's first steps. No distortion of lower symmetry was looked for, except any that an order of spins or orbitals brings, so the crystal may be unstable against one.", "Another state ties with parallel spins, which are shown by convention.", "The crystal's relaxation moved far from the starting structure.", "Through its 7 F, Ag shares edges with 2 Ag and 3 Hf, and corners with 3 Ag and 3 Hf. Through its 9 F, Hf shares edges with 6 Ag and 2 Hf, and corners with 6 Ag.", "The HfF₄ in the mixture lies 6 meV per atom below a measured form, which is in space group C2/c (COD 1539700).", "The magnetic order is undecided, since the lowest states are too close to rank with confidence.", "The gap depends on the order: in r²SCAN and on the same k-points, another state, with opposed spins and no net moment, has a gap that is 0.12 eV wider.", "The band gap is indirect, from the zone-boundary point k = (1, 0, 0) to Γ. Both edges of the gap belong to the minority spin. The least direct gap within one spin lies at Γ. Here k is in the reciprocal axes of the conventional cell.", "Without a U, the gap in r²SCAN of a compound with moments on an open d shell can be several times too narrow."]}, "run_times": {"relaxation_and_ground_state": ["The learned potential PET-MAD, first guess at the structure, which DFT may not use (20 atoms): 15 s on 4 vCPUs (AMD EPYC).", "r²SCAN single point, 3 runs (20 atoms): from 12 s (72 k-points, light settings) to 23 s (36 k-points, spin-polarised) on 4 vCPUs (AMD EPYC), summing to 57 s.", "r²SCAN single point, 22 runs (spin-polarised): from 10 s (20 atoms, 72 k-points, light settings) to 36 s (40 atoms, 54 k-points, light settings) on 16 vCPUs (AMD EPYC), summing to 7.7 min.", "r²SCAN relaxation, 4 runs (20 atoms, spin-polarised): from 8 s (36 k-points, 2 steps) to 32 s (72 k-points, 11 steps) on 16 vCPUs (AMD EPYC), summing to 78 s.", "r²SCAN single point, 4 runs (spin-polarised, light settings): from 22 s to 61 s (both of those: 20 atoms, 72 k-points) on 16 vCPUs (AMD EPYC), summing to 2.6 min.", "r²SCAN single point with band energies, 3 runs (20 atoms, spin-polarised): from 13 s (48 k-points, bands at 14 k-points) to 43 s (180 k-points, bands at 157 k-points) on 16 vCPUs (AMD EPYC), summing to 74 s.", "r²SCAN+SOC single point with band energies (20 atoms, 48 k-points, bands at 14 k-points): 1.7 min on 16 vCPUs (AMD EPYC).", "Together these used 3.9 vCPU-hours."]}}